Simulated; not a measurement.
{"formula": "La3Ag4Al4", "space_group": "Immm", "property": "Bader charges", "method": {"name": "r²SCAN, with Bader's analysis of the density", "program": "our DFT code", "known_error": "In our tests on over 100 crystals, our DFT code's and VASP's mean charges of an element differed by 0.01 e in the median, and by about 0.3 e at most, in perchlorates, where our DFT code's match a calculation with all the electrons."}, "notes": ["Sites are numbered by element in the order of the structure's list, and are given only where an element's atoms differ by 0.05 e or more.", "A Bader charge is not an oxidation state: in a salt it's usually smaller, and in an alloy it also counts how the atoms share the space.", "Our own script averages the atoms' charges, and gives any maximum of the density on a bond between two like atoms of a non-metal or metalloid to those atoms.", "Electrons between the atoms, as in an electride, count as an atom's unless the density has a maximum there."], "structure": {"cell": {"a": 4.182, "b": 4.61, "c": 26.96}, "sites": [["La", "2a", 0, 0, 0], ["La", "4j", 0.5, 0, 0.3503], ["Ag", "4i", 0, 0, 0.2525], ["Ag", "4j", 0.5, 0, 0.0975], ["Al", "4i", 0, 0, 0.4505], ["Al", "4j", 0.5, 0, 0.1952]], "relaxed_in": "r²SCAN", "starting_structure": "a calculated one from the Alexandria database"}, "values": {"mean_charges_e": {"La": 1.47, "Ag": -1.39, "Al": 0.29}, "charges_of_unlike_sites_e": {"Ag1": -1.23, "Ag2": -1.55, "Al1": -0.13, "Al2": 0.71}, "mean_basin_volumes_Å3": {"La": 24.2, "Ag": 27.9, "Al": 18.9}}, "ground_state": {"method": "r²SCAN", "program": "our DFT code", "energy_above_hull_meV_per_atom": 55, "magnetic_order": "none"}, "run_times": {"this_property": ["Our DFT code, r²SCAN single point with Bader charges (11 atoms, 432 k-points): 17 s on 16 vCPUs (AMD EPYC)."]}}